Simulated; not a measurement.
{"formula": "Ti3NbPt12", "space_group": "P4/mmm", "property": "orbital make-up of the electronic states", "method": {"name": "r²SCAN, with Löwdin's projections of the states", "program": "our DFT code", "known_error": "In our tests on 61 crystals, our DFT code and VASP agreed within 0.05 eV on a centre and 1 point on a share nine times in ten, but another choice of orbitals often changes a share by 10 to 60% of itself, and typically moves a centre by 0.1 eV, or by 0.3 for an early metal's d and 0.7 for a metal's p."}, "notes": ["Our DFT code projects the states on free atoms' orbitals, made orthogonal by Löwdin's method, and our own script averages over energy, so counts and shares are approximate.", "A shell's centre is the mean energy of the middle 80% of its filled states, over all its element's atoms, and its marks are the means around their 10% and 90% points. Its count includes its share of the bonds, so a formally empty shell has one too.", "Energies are from the Fermi level, and states are counted down to −12 eV, or −17 for Ti 3d and Nb 4d. A shell may have gaps between its marks, so its centre is a mean and needn't be a level. Weight in a distant band can pull a mark far out, and the centre too.", "Densities of states are of both spins, and are converged to about 5%, except beside narrow peaks and in dips. Those at the Fermi level are averaged over about 0.1 eV, so beside a steep edge they take in its tail.", "The rest of the states lies in shells that aren't named, such as most elements' outer s, or in no orbital, as between the atoms. Most metals' empty p shells aren't projected on, so their neighbours' counts and shares take in part of that weight.", "These states are calculated without spin–orbit coupling, which would split Pt 5d."], "structure": {"cell": {"a": 3.933, "c": 15.754}, "sites": [["Ti", "1a", 0, 0, 0], ["Ti", "2g", 0, 0, 0.2462], ["Nb", "1b", 0, 0, 0.5], ["Pt", "1c", 0.5, 0.5, 0], ["Pt", "1d", 0.5, 0.5, 0.5], ["Pt", "2h", 0.5, 0.5, 0.2491], ["Pt", "4i", 0, 0.5, 0.1244], ["Pt", "4i", 0, 0.5, 0.3736]], "relaxed_in": "r²SCAN", "starting_structure": "a calculated one from the Alexandria database"}, "values": {"filled_shells": {"Ti 3d": {"electrons_per_atom": 2.7, "centre_eV": -3.59, "lower_mark_eV": -6.7, "upper_mark_eV": -1.1}, "Nb 4d": {"electrons_per_atom": 4.1, "centre_eV": -4.3, "lower_mark_eV": -7.2, "upper_mark_eV": -1.0}, "Pt 5d": {"electrons_per_atom": 8.9, "centre_eV": -4.35, "lower_mark_eV": -6.7, "upper_mark_eV": -1.8}}, "states_at_the_fermi_level_per_eV_per_atom": 0.54, "mean_states_per_eV_per_atom_in_ranges_from_the_fermi_level": {"−1.5 to 0 eV": 0.42, "−0.3 to 0 eV": 0.27, "0 to 0.3 eV": 1.52, "0 to 1.5 eV": 1.42}, "shares_at_the_fermi_level_percent": {"Ti 3d": 42, "Pt 5d": 28, "Nb 4d": 23, "the rest": 8}, "states_at_the_fermi_level_per_eV_per_atom_of_its_element": {"Ti 3d": 1.2, "Nb 4d": 1.95, "Pt 5d": 0.2}}, "ground_state": {"method": "r²SCAN", "program": "our DFT code", "energy_above_hull_meV_per_atom": 41, "magnetic_order": "none"}, "notes_on_the_results": {"notes": ["Within 1.5 eV of the Fermi level the density of states, per eV and atom and averaged over about 0.1 eV, is highest (2.02) at +0.30 eV. It stays above half of that from +0.08 to +1.13 eV. Within 1.5 eV of the Fermi level it is lowest (0.22) at −0.20 eV."]}, "run_times": {"this_property": ["Our DFT code, r²SCAN single point with density of states (16 atoms, 243 k-points, 1,445-point k-mesh for the density of states): 57 s on 16 vCPUs (Intel Xeon)."]}}